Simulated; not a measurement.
{"formula": "Pr3ReO7", "space_group": "Cmcm", "property": "band gap and magnetic moments under pressure", "method": {"name": "r²SCAN, from cells of slightly less and more volume with the shape and atoms relaxed, at 0 K", "program": "our DFT code", "known_error": "In our tests of r²SCAN on nine mostly stiff crystals without moments, the gap's dE/d ln V was on average 1.0 eV from the measured one and its dE/dP 7 meV per GPa, though a soft crystal's error per GPa can be many times that, and those tests say nothing of a magnet's slopes; none of those tests used our PAW files with 4f in the core."}, "notes": ["With 4f held in the core, the band edges are those of the other electrons, and the real crystal may have a 4f level between them.", "The slopes leave out spin–orbit coupling, which can change them.", "The remaining notes are on the crystal's structure and ground state.", "Pr is calculated as trivalent, with its 4f electrons held in the core, so their moment and levels are left out. Its PAW file is pslibrary's, regenerated with an added f projector that was set by agreement with VASP.", "Pr's filled 4f level can really lie above the anions' bands, and narrow the gap greatly.", "The ground state's values with spin–orbit coupling are our DFT code's without it, plus the changes that VASP finds in r²SCAN, since our DFT code can't add it with our PAW files that hold 4f electrons in the core.", "The magnetic orders were compared without spin–orbit coupling, which is strong on Re, and can change which is lowest.", "r²SCAN can choose the wrong magnetic order, or give one to a crystal that really has none."], "caution": "Some of these results are doubtful; see the notes after them.", "values": {"gap_slope_with_pressure_meV_per_GPa": -1.7, "gap_slope_with_log_volume_eV": 0.22, "least_direct_gap_slope_with_log_volume_eV": 0.07, "log_moment_slope_with_log_volume": 0.3, "hydrostatic_bulk_modulus_GPa": 134}, "structure": {"cell": {"a": 11.023, "b": 7.46, "c": 7.688}, "sites": [["Pr", "4a", 0, 0, 0], ["Pr", "8g", 0.2202, 0.3084, 0.25], ["Re", "4b", 0, 0.5, 0], ["O", "4c", 0, 0.4243, 0.25], ["O", "8g", 0.1307, 0.0259, 0.25], ["O", "16h", 0.1244, 0.3168, 0.5384]], "relaxed_in": "r²SCAN", "starting_structure": "a measured one from the Crystallography Open Database"}, "ground_state": {"method": "r²SCAN", "program": "our DFT code", "energy_above_hull_meV_per_atom": 44, "band_gap_eV": 0.42, "band_gap_with_spin_orbit_eV": 0.35, "magnetic_order_without_4f_moments": "antiferromagnetic"}, "notes_on_the_results": {"notes": ["With 2% less and more volume (steps of 0.02 in ln V), and the shape and atoms relaxed, in the same magnetic order, the pressure changes by +2.77 and −2.60 GPa, which is a bulk modulus of 134 GPa. Each 1% of volume changes a by 0.14%, b by 0.54% and c by 0.33%.", "The r²SCAN gap changes by −5 meV when squeezed and by +4 meV when stretched, so dE/d ln V is 0.22 eV and dE/dP is −1.7 meV per GPa.", "The least direct gap changes by −2 meV when squeezed and by +1 meV when stretched, so its dE/d ln V is 0.07 eV and its dE/dP is −0.5 meV per GPa.", "The integral of the spin density's size, which is 0.17 μB per atom, changes by −0.63% when squeezed and by +0.59% when stretched, so d ln m/d ln V is 0.30.", "A slope of under 1 eV in the volume is within the method's error, so even its sign is unsure.", "The remaining notes are on the crystal's structure and ground state.", "Without a U, the gap in r²SCAN of a compound with moments on an open d shell can be several times too narrow."]}, "run_times": {"this_property": ["Our DFT code, r²SCAN relaxation in a fixed cell, 6 runs (22 atoms, 128 k-points, spin-polarised): from 30 s (1 step) to 78 s (4 steps) on 16 vCPUs (AMD EPYC), summing to 5.0 min.", "Our DFT code, r²SCAN single point with band energies, 3 runs (22 atoms, 128 k-points, bands at 43 k-points, spin-polarised): 27 to 29 s each on 16 vCPUs (AMD EPYC), summing to 83 s.", "Together these used 1.7 vCPU-hours."]}}